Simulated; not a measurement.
{"material": "amorphous SiO₂/largely crystalline HfO₂ with an oxide layer of 75% Mo and 25% La", "family": "dipole layers between amorphous silica and largely crystalline hafnia", "design": {"dopant": "Mo", "codopant": "La", "share": 25}, "added_cations_1e14_per_cm2": {"La": 1.81, "Mo": 5.44}, "method": "Learned potentials made this structure. NEP89 quenched the two films, and PET-MAD relaxed them, and then, with every mass set to 25 u, melted the middle of the stack at 5000 K, held it at 3200 K for 4.5 ps, cooled it to 1400 K in 9 ps and then to 100 K, and relaxed it. r²SCAN at 500 eV (PAW, Γ point, dipole correction) then relaxed it for up to 12 steps, towards 0.12 eV/Å. Atoms tagged 0 stayed where the potentials put them, and those tagged 2 moved as one body. The undoped stacks' and crystalline oxides' values were calculated beforehand in the DFT code, with the same PAW files. A threshold shift is the vacuum step of a blank, which is the same stack with a layer of HfO₂, less this stack's.", "check_against_measurements": "This method missed its check: for six elements, differences between mean shifts were 0.32 V off, where 0.25 was allowed and predicting no change gives 0.44. That supports a large change's direction, and not its size. The other quantities are unchecked. No measured shift was compared for Mo.", "limits": "There is no silicon channel, gate metal or fixed charge, and the layer was put at the interface by hand. The potentials have no explicit long-range electrostatics. PET-MAD's energies favour large dipoles more than r²SCAN's do, so it probably exaggerates differences between layers. The slab's free faces can set its gap. The melt's height is fixed by an assumed volume for each oxide, which the added thickness mostly repeats.", "note": "This is one small glass. Its step scatters from glass to glass by 0.6 to 1.2 V, depending on the layer, so only the mean of many is a prediction. A state's shares are as the DFT code divides it among the atoms, and another division would give other shares.", "zero_of_the_shifts": "The blank only adds HfO₂ to HfO₂, which should shift nothing, yet its vacuum step lies 0.26 ± 0.05 V from that of the stack with no layer, for an unknown cause. So the zero of these shifts is unsure by about that much, and those from the blank were mostly more negative than the measured ones.", "threshold_shift_of_all_cells_V": {"mean": -0.326, "standard_error": 0.084, "cells": 125, "mean_from_the_stack_with_no_layer": -0.053}, "r2SCAN": {"vacuum_step_hafnia_less_silica_eV": -0.163, "slab_gap_eV": 2.673, "highest_filled_state_shares": {"Si": 0.0, "O": 0.95, "Hf": 0.05, "Mo": 0.0, "La": 0.0}, "lowest_empty_state_shares": {"Si": 0.0, "O": 0.37, "Hf": 0.02, "Mo": 0.6, "La": 0.01}, "threshold_shift_V": -1.23, "largest_force_left_eV_per_angstrom": 0.948, "dopants": {"La": {"effective_coordination_number": 5.54, "oxygen_bond_angstrom": 2.418, "share_of_its_oxygens_on_Si": 0.17, "share_of_its_oxygens_on_Hf": 0.33}, "Mo": {"effective_coordination_number": 4.06, "oxygen_bond_angstrom": 1.795, "share_of_its_oxygens_on_Si": 0.08, "share_of_its_oxygens_on_Hf": 0.38}}, "Si_O_Si_bridges": 47, "oxygens_on_one_Si": 2, "O_O_bonds": 0}, "structure_from_the_learned_potentials": {"cell_angstrom": [10.5, 10.5, 30.0], "elements": "Si O O O O O O O O O Si Si O Si O O O O O Si O O Si Si Si O O Si O O O O O Si Si Si Si O O O Si O Si O O Si O Si O O O O O O O Si Si O O Si O Si Si O O Si O O O O O Si Hf Hf O Hf Hf O O O Hf O Hf O O O O O O O O O O O Hf Hf O O O O O O O O O O O Hf O O O Hf O Hf Hf O Hf O O Hf O Hf Hf O O Hf O O Hf O O Hf Hf O Hf O O O Hf O Hf O O Hf Mo Mo O Mo O O O O O O O La O O O Mo O La O Mo Mo O O O O O O O O", "tags": "01001000000011111010000110011010001111010101011010101011001001100001111011121212221222222221112211222112122112121211121212221112211121211112122111111111111111111111111111111", "positions_angstrom": [[1.001, 0.464, 6.012], [0.901, 9.408, 9.758], [0.733, 9.462, 5.385], [10.414, 1.648, 5.67], [2.848, 9.189, 11.788], [9.079, 9.995, 8.349], [3.467, 5.588, 7.224], [7.79, 6.24, 5.024], [2.524, 7.428, 5.399], [0.857, 7.606, 7.337], [3.625, 1.691, 6.475], [9.263, 5.832, 5.606], [7.651, 0.56, 12.25], [4.354, 9.71, 11.428], [6.396, 2.725, 11.94], [9.351, 2.339, 11.946], [7.716, 6.805, 11.041], [1.061, 4.887, 7.573], [0.651, 0.189, 11.993], [0.24, 6.236, 7.966], [2.949, 3.075, 6.962], [9.174, 3.035, 7.703], [0.988, 7.881, 5.734], [8.91, 5.88, 10.398], [2.432, 3.943, 11.07], [4.939, 6.402, 5.076], [7.831, 2.153, 5.646], [0.202, 1.645, 11.331], [10.185, 6.44, 9.491], [4.55, 7.909, 7.156], [4.93, 1.955, 9.826], [6.599, 3.22, 7.703], [0.977, 0.293, 7.618], [2.572, 4.368, 7.836], [7.812, 2.011, 11.473], [0.052, 10.473, 8.871], [0.573, 6.271, 12.236], [7.416, 9.146, 10.215], [10.41, 6.859, 5.014], [5.438, 8.495, 11.792], [3.802, 6.824, 6.191], [7.807, 2.233, 9.864], [9.294, 2.764, 6.08], [8.144, 4.743, 9.534], [5.089, 1.95, 5.808], [6.536, 7.876, 10.708], [2.683, 4.171, 9.463], [7.906, 3.385, 8.68], [1.36, 2.769, 11.381], [3.947, 0.714, 7.709], [3.751, 9.283, 14.866], [9.305, 6.053, 7.231], [10.404, 1.301, 9.779], [6.349, 5.993, 7.186], [1.919, 5.356, 11.79], [4.921, 2.206, 11.435], [7.565, 9.588, 8.68], [6.233, 4.165, 5.249], [0.714, 7.821, 11.71], [6.339, 5.727, 5.579], [6.504, 0.295, 8.454], [4.987, 0.608, 8.918], [1.26, 9.295, 11.33], [2.498, 0.951, 5.564], [7.126, 8.416, 7.66], [6.422, 2.822, 6.116], [9.533, 4.225, 5.354], [9.76, 5.47, 11.724], [5.676, 7.217, 9.491], [3.83, 3.382, 11.726], [4.457, 9.872, 9.823], [5.906, 7.376, 7.891], [1.918, 2.725, 20.866], [8.948, 2.852, 20.819], [7.243, 1.617, 20.689], [8.872, 6.997, 24.557], [5.351, 7.986, 20.887], [1.868, 8.251, 22.973], [3.594, 9.366, 21.312], [1.871, 0.276, 23.168], [3.62, 9.663, 23.457], [5.37, 8.251, 22.975], [7.057, 5.409, 19.664], [0.124, 5.847, 24.981], [3.62, 3.04, 24.928], [8.871, 5.524, 23.171], [0.121, 8.287, 24.93], [5.369, 3.0, 22.972], [7.116, 3.039, 24.927], [7.12, 8.289, 24.932], [3.622, 0.6, 24.981], [4.602, 0.704, 12.068], [3.661, 4.131, 21.294], [8.751, 0.594, 15.252], [3.621, 4.412, 23.457], [0.121, 9.662, 23.459], [0.201, 4.136, 21.285], [3.605, 6.843, 21.161], [0.121, 3.038, 24.926], [7.12, 0.6, 24.986], [1.871, 3.002, 22.972], [0.144, 9.348, 21.338], [7.101, 4.084, 21.329], [3.621, 5.849, 24.984], [6.21, 7.199, 16.063], [8.87, 8.251, 22.975], [5.372, 0.275, 23.167], [0.246, 0.164, 19.689], [7.183, 6.849, 21.135], [5.37, 5.526, 23.168], [5.224, 1.358, 19.129], [7.12, 9.662, 23.461], [1.913, 1.35, 19.348], [1.872, 6.996, 24.555], [5.408, 2.717, 20.82], [4.064, 5.43, 17.392], [6.987, 0.026, 19.427], [8.87, 0.275, 23.172], [1.835, 5.505, 15.669], [5.371, 1.747, 24.555], [1.979, 6.572, 19.288], [8.87, 1.747, 24.557], [5.37, 6.997, 24.557], [7.119, 5.85, 24.981], [3.682, 1.585, 21.112], [3.551, 0.112, 19.642], [5.414, 4.069, 19.345], [0.121, 0.599, 24.982], [1.872, 1.748, 24.555], [5.356, 6.612, 19.388], [3.488, 0.079, 17.405], [1.846, 7.948, 20.835], [7.119, 4.412, 23.456], [0.114, 1.6, 21.16], [0.122, 4.412, 23.456], [6.018, 0.664, 14.766], [10.45, 6.881, 20.747], [0.598, 6.578, 13.803], [8.809, 8.126, 20.838], [1.873, 5.526, 23.165], [0.323, 5.305, 19.493], [3.617, 8.29, 24.927], [8.87, 3.001, 22.973], [3.66, 5.425, 19.651], [7.722, 7.432, 17.142], [5.416, 5.401, 16.297], [4.697, 5.728, 14.694], [2.503, 9.9, 15.976], [1.786, 0.684, 15.129], [8.887, 4.406, 19.5], [7.477, 8.879, 14.067], [0.088, 0.075, 17.436], [9.438, 1.761, 18.988], [7.028, 5.546, 17.499], [1.956, 4.074, 19.347], [2.91, 7.126, 14.315], [8.34, 7.088, 18.901], [10.391, 5.536, 17.513], [1.572, 8.367, 15.975], [7.51, 0.058, 14.077], [7.336, 9.086, 17.486], [5.291, 1.665, 16.833], [8.879, 9.698, 19.518], [9.306, 1.283, 17.152], [0.096, 5.846, 15.757], [7.055, 9.402, 21.281], [9.942, 2.693, 16.528], [5.308, 9.367, 19.381], [1.859, 9.335, 19.393], [9.707, 4.649, 14.995], [7.413, 1.141, 17.576], [5.87, 3.71, 16.004], [9.136, 7.336, 16.055]]}, "structure_after_r2SCAN": {"cell_angstrom": [10.5, 10.5, 30.0], "elements": "Si O O O O O O O O O Si Si O Si O O O O O Si O O Si Si Si O O Si O O O O O Si Si Si Si O O O Si O Si O O Si O Si O O O O O O O Si Si O O Si O Si Si O O Si O O O O O Si Hf Hf O Hf Hf O O O Hf O Hf O O O O O O O O O O O Hf Hf O O O O O O O O O O O Hf O O O Hf O Hf Hf O Hf O O Hf O Hf Hf O O Hf O O Hf O O Hf Hf O Hf O O O Hf O Hf O O Hf Mo Mo O Mo O O O O O O O La O O O Mo O La O Mo Mo O O O O O O O O", "tags": "01001000000011111010000110011010001111010101011010101011001001100001111011121212221222222221112211222112122112121211121212221112211121211112122111111111111111111111111111111", "positions_angstrom": [[1.001, 0.464, 6.012], [0.866, 9.349, 9.789], [0.733, 9.462, 5.385], [10.414, 1.648, 5.67], [2.849, 9.14, 11.701], [9.079, 9.995, 8.349], [3.467, 5.588, 7.224], [7.79, 6.24, 5.024], [2.524, 7.428, 5.399], [0.857, 7.606, 7.337], [3.625, 1.691, 6.475], [9.263, 5.832, 5.606], [7.799, 0.428, 12.108], [4.368, 9.63, 11.42], [6.443, 2.601, 11.963], [9.382, 2.334, 11.923], [7.756, 6.738, 11.028], [1.061, 4.887, 7.573], [0.672, 0.174, 12.004], [0.24, 6.236, 7.966], [2.949, 3.075, 6.962], [9.174, 3.035, 7.703], [0.988, 7.881, 5.734], [8.977, 5.845, 10.422], [2.505, 3.87, 11.013], [4.939, 6.402, 5.076], [7.831, 2.153, 5.646], [0.23, 1.624, 11.334], [10.222, 6.435, 9.494], [4.55, 7.909, 7.156], [4.93, 1.909, 9.849], [6.599, 3.22, 7.703], [0.977, 0.293, 7.618], [2.572, 4.368, 7.836], [7.862, 1.931, 11.455], [0.061, 10.435, 8.884], [0.713, 6.204, 12.22], [7.439, 9.088, 10.193], [10.41, 6.859, 5.014], [5.449, 8.406, 11.742], [3.802, 6.824, 6.191], [7.816, 2.226, 9.851], [9.294, 2.764, 6.08], [8.209, 4.72, 9.541], [5.089, 1.95, 5.808], [6.584, 7.813, 10.7], [2.761, 4.09, 9.42], [7.906, 3.385, 8.68], [1.392, 2.751, 11.335], [3.947, 0.714, 7.709], [4.439, 8.391, 14.286], [9.305, 6.053, 7.231], [10.434, 1.267, 9.782], [6.349, 5.993, 7.186], [2.066, 5.355, 11.611], [4.964, 2.119, 11.463], [7.565, 9.588, 8.68], [6.233, 4.165, 5.249], [0.684, 7.802, 11.836], [6.339, 5.727, 5.579], [6.504, 0.295, 8.454], [4.983, 0.578, 8.924], [1.253, 9.254, 11.37], [2.498, 0.951, 5.564], [7.126, 8.416, 7.66], [6.422, 2.822, 6.116], [9.533, 4.225, 5.354], [9.865, 5.441, 11.729], [5.713, 7.156, 9.481], [3.878, 3.325, 11.729], [4.488, 9.826, 9.813], [5.906, 7.376, 7.891], [2.72, 1.408, 20.455], [9.765, 1.558, 20.414], [8.091, 0.311, 20.304], [9.698, 5.66, 24.144], [6.154, 6.647, 20.481], [2.694, 6.914, 22.56], [4.393, 8.034, 20.901], [2.697, -1.061, 22.754], [4.446, 8.326, 23.043], [6.196, 6.914, 22.562], [7.883, 4.11, 19.232], [0.95, 4.51, 24.568], [4.446, 1.703, 24.515], [9.697, 4.187, 22.758], [0.947, 6.95, 24.516], [6.195, 1.664, 22.558], [7.942, 1.702, 24.514], [7.946, 6.952, 24.519], [4.448, -0.737, 24.568], [4.631, 0.618, 12.08], [4.522, 2.811, 20.849], [9.306, -0.246, 14.844], [4.447, 3.075, 23.043], [0.947, 8.325, 23.046], [1.032, 2.832, 20.851], [4.406, 5.512, 20.737], [0.947, 1.702, 24.513], [7.946, -0.737, 24.573], [2.697, 1.665, 22.558], [0.974, 8.032, 20.908], [7.898, 2.786, 20.9], [4.447, 4.512, 24.571], [7.007, 6.076, 15.63], [9.696, 6.914, 22.562], [6.198, -1.061, 22.754], [1.04, -1.124, 19.258], [7.998, 5.529, 20.714], [6.196, 4.189, 22.755], [6.058, 0.012, 18.858], [7.946, 8.325, 23.048], [2.718, 0.051, 18.943], [2.698, 5.659, 24.142], [6.242, 1.388, 20.455], [4.957, 3.869, 16.919], [7.762, -1.29, 19.023], [9.696, -1.062, 22.759], [2.521, 4.437, 14.958], [6.197, 0.41, 24.142], [2.815, 5.262, 18.854], [9.696, 0.41, 24.143], [6.196, 5.66, 24.144], [7.945, 4.513, 24.568], [4.475, 0.263, 20.73], [4.356, -1.195, 19.254], [6.281, 2.636, 18.835], [0.947, -0.738, 24.569], [2.698, 0.412, 24.142], [6.152, 5.252, 18.982], [4.399, -0.88, 16.984], [2.661, 6.647, 20.402], [7.945, 3.076, 23.043], [0.929, 0.279, 20.769], [0.948, 3.076, 23.043], [6.521, -0.158, 14.744], [11.264, 5.577, 20.285], [1.011, 6.169, 13.782], [9.628, 6.832, 20.43], [2.699, 4.19, 22.752], [1.144, 4.004, 19.047], [4.443, 6.953, 24.514], [9.696, 1.664, 22.56], [4.457, 4.104, 19.221], [8.46, 6.272, 16.794], [6.225, 4.28, 15.742], [5.317, 4.825, 14.288], [3.372, 8.939, 15.603], [2.407, -0.359, 14.881], [9.704, 3.139, 19.07], [7.91, 8.361, 13.343], [0.75, -1.115, 17.004], [10.275, 0.553, 18.63], [7.771, 4.379, 17.062], [2.775, 2.756, 18.91], [3.566, 6.232, 13.868], [9.112, 5.832, 18.502], [11.241, 4.348, 17.057], [2.596, 7.332, 15.774], [7.919, -0.506, 13.761], [8.102, 7.93, 17.169], [6.035, 1.092, 16.835], [9.686, 8.421, 19.137], [10.04, 0.178, 16.784], [0.812, 4.785, 15.317], [7.853, 8.079, 20.855], [10.702, 1.604, 16.198], [6.084, 8.024, 18.977], [2.672, 8.043, 18.949], [10.391, 3.664, 14.47], [8.174, 0.074, 17.269], [6.874, 2.729, 15.18], [9.9, 6.247, 15.776]]}, "run_times": ["melt and quench of 2 cells with the learned potential PET-MAD, 64 runs (173 atoms): 2,351 to 5,609 s each on 4 vCPUs (AMD EPYC, Intel Xeon).", "r²SCAN relaxation, 127 runs (173 atoms): 161 to 933 s each on 16 vCPUs (AMD EPYC, Intel Xeon).", "HSE06 single point, 4 runs (173 atoms): 524 to 1,061 s each on 16 vCPUs (AMD EPYC, Intel Xeon)."]}